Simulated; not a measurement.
{"fragment": "NO", "formula": "NO", "face": "ZrSi₂(021)", "about": "Part of a network of reactions for the thermal atomic layer deposition of ZrSi2 on itself. The slab was cut from the crystal at rev-vdW-DF2's lattice (a = 3.698, b = 14.789, c = 3.674 Å), and is 8.9 Å thick, with its lowest 56% of atoms held and Si outermost. In rev-vdW-DF2 it had the lowest surface energy, by only 2.8%, of 36 endings of 9 low-index faces that aren't polar, each in its smallest cell, at chemical potentials midway between those of the film's equilibria with its two neighbouring solids. In rev-vdW-DF2's tests of this slab with Cl, CO and an adatom, a finer k-mesh than the energies' moved an energy of adsorption by up to 0.02 eV (1.3%), a wider cell (where the site was the same) by 0.03 eV (2.3%), and more held layers by 0.10 eV (7.1%), where the percentages are of those energies' mean size. By rev-vdW-DF2's static energies this ending would take up more Si even at the film's Si-poor limit, so a lone fragment here binds to a face that would probably be partly covered.", "method": "Plane-wave PAW DFT. rev-vdW-DF2 made the structures and vibrations, from starts that learned potentials proposed, and r²SCAN+rVV10, optB88-vdW and RPBE are single points on those structures. optB88-vdW is close kin to rev-vdW-DF2, so their agreement shows little, and RPBE has no dispersion, so it binds large fragments too weakly. A star marks what is adsorbed. Each fragment is alone in its cell on a clean face, where a film that grows is crowded and rough. Energies are electronic, with no zero-point energy unless they say so. The slab is Zr18Si36, with its lowest 30 atoms held, in a cell of 0.92 nm² by 22.5 Å, with a dipole correction. Its k-mesh is 2×2 shifted for structures and 3×3 for energies, which are extrapolated from a Gaussian smearing of 0.2 eV. Each energy had a search for lower electronic states. rev-vdW-DF2's also tested for a magnet, and the other methods have spin only where it found one. Free molecules and solids were relaxed in rev-vdW-DF2 too, in cells and meshes of their own, and each method has one cutoff for them and the slab. Atoms count as bonded within 1.22 times the sum of their covalent radii plus 0.1 Å, and hollows of different stacking aren't told apart. Wavenumbers are with the slab held still, so by the reduced mass the stretch of a bond to one of its atoms is too low, by up to about half where that atom is much the lighter.", "search": "The learned potential PET-MAD relaxed 40 starts, which were made by docking it at random sites. It then tried 16 changes to the lowest. Another learned potential relaxed 48 more starts. DFT relaxed 5 of the proposed structures.", "known_errors": ["Against 9 binding energies of H, O and small molecules on Ru, Rh and Ir, derived from measurements, the mean absolute error was 0.33 eV (29% of the mean size) in rev-vdW-DF2, 0.49 (43%) in r²SCAN+rVV10, 0.33 (29%) in optB88-vdW and 0.29 (25%) in RPBE. In rev-vdW-DF2, all of them were too strong. RPBE's error is mostly that of NH₃ and two alkanes, which it binds too weakly or not at all. In rev-vdW-DF2, 7 differences between them of over 0.2 eV (0.61 on average) were 25% off, and 100% had the right sign. So rev-vdW-DF2 missed our pass mark (0.2 eV and 25%, with differences under 50% off and 85% right in sign). Trends between faces are barely tested. No measured case had a halogen, a precursor or a large ligand, or was on Mo or a compound.", "A random 75 early fragments were searched again, about three times as hard and from another seed. In rev-vdW-DF2 that found a state over 0.1 eV lower (3% of a mean formation energy) in 6 of them, by at most 0.8 eV. The larger ones among them had had about 50 to 65 starts on PET-MAD, where later ones have 112."], "first_starts_that_became_something_else_on_PET-MAD": {"N* + O*": 2}, "adsorption_energy_eV": {"reaction": "NO(g) → NO*", "unpaired_electrons_in_the_gas": 1, "rev-vdW-DF2": -2.88, "r²SCAN+rVV10": -2.88, "optB88-vdW": -2.97, "RPBE": -1.94, "range": "1.03 eV, 39% of their mean size (0.09 eV without RPBE)", "signs": "agree"}, "formation_energy_eV": {"reaction": "NH3(g) + H2O(g) → NO* + 2.5 H2(g)", "rev-vdW-DF2": 1.33, "r²SCAN+rVV10": 1.58, "optB88-vdW": 1.13, "RPBE": 2.15, "range": "1.02 eV, 66% of their mean size (0.45 eV without RPBE)", "signs": "agree"}, "desorption": {"about": "Whole, by detailed balance with an ideal gas, assuming that every collision sticks with no barrier, on 15 sites a nm². It may react sooner. The adsorbate's atoms vibrate harmonically on a rigid slab, with imaginary modes and those under 50 cm⁻¹ raised to that, which understates the entropy of what is loosely bound.", "°C": [200, 300, 400], "rev-vdW-DF2_zero_point_change_on_adsorbing_eV": 0.04, "free_energy_of_adsorption_at_10_Pa_eV": {"rev-vdW-DF2": [-1.64, -1.38, -1.13], "r²SCAN+rVV10": [-1.63, -1.37, -1.12], "optB88-vdW": [-1.73, -1.47, -1.21], "RPBE": [-0.7, -0.44, -0.19]}, "log10_rate_constant_per_s": {"rev-vdW-DF2": [-13.3, -8.0, -4.3], "r²SCAN+rVV10": [-13.2, -8.0, -4.3], "optB88-vdW": [-14.2, -8.8, -5.0], "RPBE": [-3.3, 0.2, 2.7], "range": [10.9, 9.0, 7.7], "range_without_RPBE": [1.0, 0.8, 0.7]}}, "in_rev-vdW-DF2": {"bonded": "N to 1 Si and 2 Zr; O to 1 Si and 1 Zr", "bonds_to_the_slab_Å": {"N1–Si(s)": [1.82], "N1–Zr(s)": [2.26, 2.32], "O2–Si(s)": [1.78], "O2–Zr(s)": [2.29]}, "own_bonds_Å": {"N1–O2": 1.55}, "bader_charge_e": -2.16, "bader_charges_e": {"N1": -1.15, "O2": -1.01}, "work_function_eV": {"clean": 4.95, "with_it": 4.81}, "d_band_centre_of_the_bonded_atoms_when_clean_eV": 1.29, "largest_move_of_a_slab_atom_Å": 1.09, "wavenumbers_cm-1": "233 278 347 452 505 633", "poses_and_their_eV_above_it_on_the_structures_mesh": [["N to 1 Si and 2 Zr; O to 1 Si and 1 Zr", 0.0], ["N to 1 Si and 2 Zr; O to 1 Zr", 0.32], ["N to 1 Si and 2 Zr; O to 1 Si and 1 Zr", 0.39], ["N to 1 Si and 1 Zr; O to 2 Zr", 0.54]], "structure_Å": "N1 0.00 0.00 -0.13; O2 1.32 -0.06 0.68; Zr(s) 1.70 1.08 -1.27; Zr(s) -0.35 -1.92 -1.28; Si(s) -0.74 1.64 0.13; Si(s) 2.30 -1.43 0.11"}, "notes_on_the_results": {"doubts": ["It moves an atom of the slab by 1.09 Å, so it doesn't simply lie on the face as that was cut."]}, "run_times": ["a search for a fragment's poses with the learned potential PET-MAD (56 atoms): 85 s on 16 vCPUs (AMD EPYC).", "relaxations with a learned potential, and not DFT (56 atoms): 7 s on one shared H100.", "rev-vdW-DF2 relaxation of a slab, 6 runs (54 to 56 atoms): 18 to 71 s each on 16 vCPUs (AMD EPYC, Intel Xeon).", "rev-vdW-DF2 single point on a slab, with a search for lower electronic states, 3 runs (54 to 56 atoms): 11 to 427 s each on 16 vCPUs (AMD EPYC, Intel Xeon).", "r²SCAN+rVV10 single point on a slab, with a search for lower electronic states, 2 runs (54 to 56 atoms): 40 to 60 s each on 16 vCPUs (AMD EPYC, Intel Xeon).", "optB88-vdW single point on a slab, with a search for lower electronic states, 2 runs (54 to 56 atoms): 22 to 50 s each on 16 vCPUs (Intel Xeon).", "RPBE single point on a slab, with a search for lower electronic states, 2 runs (54 to 56 atoms): 12 to 26 s each on 16 vCPUs (AMD EPYC).", "rev-vdW-DF2 force constants of an adsorbate by finite differences in the DFT code (56 atoms): 91 s on 16 vCPUs (AMD EPYC)."]}